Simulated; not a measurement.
{"formula": "MnRhGeO6", "space_group": "P4_2nm", "property": "effective masses", "method": {"name": "r²SCAN+U without spin–orbit coupling or phonons, as the bare bands' conductivity masses, averaged over each edge's carriers at 300 K", "program": "The DFT code and BoltzTraP2 26.3.1"}, "notes": ["A carrier's mass is the harmonic mean over directions.", "The distance to the next band is the least at one k-point, among the states within 0.1 eV of the edge.", "A density-of-states mass is that of one band with both spins which would hold as many carriers.", "The moments are held in their order, which a real crystal may have lost at 300 K. Another order, even of nearly the same energy, can halve or double a heavy mass.", "These masses can depend strongly on the U, and with the same U two codes differed by a quarter in one of our tests. Real carriers in such a crystal may hop as small polarons, which are left out.", "Coordinates of k are in the reciprocal axes of the conventional cell.", "The remaining notes are on the crystal's structure and ground state.", "r²SCAN+U can choose the wrong magnetic order, or give one to a crystal that really has none."], "caution": "Some of these results are doubtful; see the notes after them.", "structure": {"cell": {"a": 4.432, "c": 8.874}, "sites": [["Mn", "2a", 0, 0, 0], ["Rh", "2a", 0, 0, 0.3325], ["Ge", "2a", 0, 0, 0.6649], ["O", "4c", 0.1894, 0.1894, 0.8312], ["O", "4c", 0.1971, 0.1971, 0.5055], ["O", "4c", 0.199, 0.199, 0.1593]], "relaxed_in": "r²SCAN+U (U = 1.7 eV on Mn)", "starting_structure": "a calculated one from the Alexandria database"}, "values": {"electron_mass_mₑ": 5.9, "electron_masses_by_direction_mₑ": {"in the ab plane": 5.2, "along c": 7.7}, "electron_density_of_states_mass_mₑ": 7.3, "effective_density_of_conduction_states_at_300_K_per_cm3": 4.9e+20, "conduction_bottom_at": "near k = (0.41, 0, 0)", "distance_to_the_next_conduction_band_of_its_spin_eV": 0.0, "distance_to_the_conduction_bottom_of_the_other_spin_eV": 1.07, "hole_mass_mₑ": 3.1, "hole_masses_by_direction_mₑ": {"in the ab plane": 2.5, "along c": 7.0}, "hole_density_of_states_mass_mₑ": 5.6, "effective_density_of_valence_states_at_300_K_per_cm3": 3.3e+20, "valence_top_at": "near k = (0.17, 0, 0)", "distance_to_the_next_valence_band_of_its_spin_eV": 0.0, "distance_to_the_valence_top_of_the_other_spin_eV": 0.3}, "ground_state": {"method": "r²SCAN+U", "program": "dft", "energy_above_hull_meV_per_atom": 37, "magnetic_order": "ferrimagnetic"}, "notes_on_the_results": {"notes": ["HSE06 puts the conduction bottom near k = (0.28, 0, 0), so the electrons' masses may differ from these.", "HSE06 puts the valence top at Z, so the holes' masses may differ from these.", "The gap of these bands, 0.15 eV, is well under HSE06's, 1.46, but HSE06 can overstate the gaps of such compounds, so either may be the nearer.", "The real crystal may be a metal, without these band edges.", "The remaining notes are on the crystal's structure and ground state.", "The crystal has moments on Rh, which has no U, and in our tests on such compounds so narrow a gap in r²SCAN+U was typically a seventh of HSE06's.", "The ground state leaves out spin–orbit coupling, which is strong on Rh, and can change or remove the moments, and with them the order and any gap."], "on_the_method": {"known_error": "We have no test on magnets or on bands as narrow as its electrons' and holes', whose masses depend strongly on the functional and the U, and whose real carriers often hop as small polarons."}}, "run_times": {"this_property": ["r²SCAN+U single point with band energies, 6 runs (18 atoms, 288 k-points, spin-polarised): from 14 s (bands at 2 k-points) to 83 s (bands at 320 k-points) on 16 vCPUs (AMD EPYC), summing to 4.7 min.", "BoltzTraP2, band interpolation and Boltzmann transport (18 atoms, 7 bands, 427 irreducible k-points): 7 s on 4 vCPUs (AMD EPYC).", "Together these used 76 vCPU-minutes."]}}